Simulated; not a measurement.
{"series": "an adatom's exchange into the top layer, as the crystal changes (dopant: As; its sublattice: anion sites; face: (110); cover: none)", "what_changes": "the crystal", "about": "These values are gathered from the members' own records, and the series may have further members that aren't given here. A pair of members is compared in the methods that have both. The methods disagree on it if two put it in opposite orders, each by more than any stated margin, and it's otherwise too close to tell if one is within that margin. Signs are counted likewise. A percentage is null where the mean size is within the margin. Agreement between methods doesn't show that they're right.", "quantities": [{"quantity": "the barrier from the lowest earlier minimum on the surface to the saddle, in eV", "methods_and_checks": ["Plane-wave PAW DFT on slabs in the DFT code, with no zero-point terms. A learned potential proposed the structures, r²SCAN+rVV10 converged them, and any other method is a single point on those. This sort of step hasn't been checked against measurements. Where 17 of our saddles' energies from the gas were set against experiments, mostly for small molecules on silicon and metals, r²SCAN+rVV10 was off by 0.38 eV on average (70% of their mean size), and too low in 16. On the same structures the error was 0.30 eV (55%) in rev-vdW-DF2, 0.28 eV (51%) in RPBE. RPBE has no dispersion term, so can put a state that dispersion binds, as it does a large adsorbed molecule, far too high. The methods' agreement is therefore also counted without it."], "members": [{"member": "GaP", "r²SCAN+rVV10": 0.89, "HSE06-D3(BJ)": 0.89, "rev-vdW-DF2": 0.87, "RPBE": 0.92}, {"member": "GaSb", "r²SCAN+rVV10": 0.71, "HSE06-D3(BJ)": 0.72, "rev-vdW-DF2": 0.55, "RPBE": 0.63}, {"member": "InP", "r²SCAN+rVV10": 0.68, "HSE06-D3(BJ)": 0.67, "rev-vdW-DF2": 0.66, "RPBE": 0.68}], "agreement": {"margin": 0.03, "all methods but RPBE": {"on_each_member's_sign": {"agree": 3, "disagree": 0}, "on_each_pair's_order": {"agree": 2, "disagree": 1}}, "all methods": {"on_each_member's_sign": {"agree": 3, "disagree": 0}, "on_each_pair's_order": {"agree": 2, "disagree": 1}}, "HSE06-D3(BJ) against r²SCAN+rVV10": {"on_each_member's_sign": {"agree": 3, "disagree": 0}, "on_each_pair's_order": {"agree": 2, "disagree": 0, "too_close_to_tell": 1}, "mean_difference": 0.0, "mean_absolute_difference_as_percent_of_the_mean_size": 0.9, "mean_absolute_difference_in_changes_between_members_as_percent_of_their_mean_size": 9.5}, "rev-vdW-DF2 against r²SCAN+rVV10": {"on_each_member's_sign": {"agree": 3, "disagree": 0}, "on_each_pair's_order": {"agree": 2, "disagree": 0, "too_close_to_tell": 1}, "mean_difference": -0.0667, "mean_absolute_difference_as_percent_of_the_mean_size": 8.8, "mean_absolute_difference_in_changes_between_members_as_percent_of_their_mean_size": 66.7}, "RPBE against r²SCAN+rVV10": {"on_each_member's_sign": {"agree": 3, "disagree": 0}, "on_each_pair's_order": {"agree": 2, "disagree": 0, "too_close_to_tell": 1}, "mean_difference": -0.0167, "mean_absolute_difference_as_percent_of_the_mean_size": 4.8, "mean_absolute_difference_in_changes_between_members_as_percent_of_their_mean_size": 52.4}}}, {"quantity": "the largest rise on the whole way from the reactants to the products, any desorption included, in eV", "methods_and_checks": ["Plane-wave PAW DFT on slabs in the DFT code, with no zero-point terms. A learned potential proposed the structures, r²SCAN+rVV10 converged them, and any other method is a single point on those. This sort of step hasn't been checked against measurements. Where 17 of our saddles' energies from the gas were set against experiments, mostly for small molecules on silicon and metals, r²SCAN+rVV10 was off by 0.38 eV on average (70% of their mean size), and too low in 16. On the same structures the error was 0.30 eV (55%) in rev-vdW-DF2, 0.28 eV (51%) in RPBE. RPBE has no dispersion term, so can put a state that dispersion binds, as it does a large adsorbed molecule, far too high. The methods' agreement is therefore also counted without it."], "members": [{"member": "GaP", "r²SCAN+rVV10": 0.89, "HSE06-D3(BJ)": 0.89, "rev-vdW-DF2": 0.87, "RPBE": 0.92}, {"member": "GaSb", "r²SCAN+rVV10": 0.71, "HSE06-D3(BJ)": 0.72, "rev-vdW-DF2": 0.61, "RPBE": 0.75}, {"member": "InP", "r²SCAN+rVV10": 0.68, "HSE06-D3(BJ)": 0.67, "rev-vdW-DF2": 0.66, "RPBE": 0.68}], "agreement": {"margin": 0.03, "all methods but RPBE": {"on_each_member's_sign": {"agree": 3, "disagree": 0}, "on_each_pair's_order": {"agree": 2, "disagree": 1}}, "all methods": {"on_each_member's_sign": {"agree": 3, "disagree": 0}, "on_each_pair's_order": {"agree": 2, "disagree": 1}}, "HSE06-D3(BJ) against r²SCAN+rVV10": {"on_each_member's_sign": {"agree": 3, "disagree": 0}, "on_each_pair's_order": {"agree": 2, "disagree": 0, "too_close_to_tell": 1}, "mean_difference": 0.0, "mean_absolute_difference_as_percent_of_the_mean_size": 0.9, "mean_absolute_difference_in_changes_between_members_as_percent_of_their_mean_size": 9.5}, "rev-vdW-DF2 against r²SCAN+rVV10": {"on_each_member's_sign": {"agree": 3, "disagree": 0}, "on_each_pair's_order": {"agree": 2, "disagree": 0, "too_close_to_tell": 1}, "mean_difference": -0.0467, "mean_absolute_difference_as_percent_of_the_mean_size": 6.1, "mean_absolute_difference_in_changes_between_members_as_percent_of_their_mean_size": 38.1}, "RPBE against r²SCAN+rVV10": {"on_each_member's_sign": {"agree": 3, "disagree": 0}, "on_each_pair's_order": {"agree": 2, "disagree": 0, "too_close_to_tell": 1}, "mean_difference": 0.0233, "mean_absolute_difference_as_percent_of_the_mean_size": 3.1, "mean_absolute_difference_in_changes_between_members_as_percent_of_their_mean_size": 19.0}}}, {"quantity": "the reaction energy, in eV", "methods_and_checks": ["Plane-wave PAW DFT on slabs in the DFT code, with no zero-point terms. A learned potential proposed the structures, r²SCAN+rVV10 converged them, and any other method is a single point on those. This sort of step hasn't been checked against measurements. Where 17 of our saddles' energies from the gas were set against experiments, mostly for small molecules on silicon and metals, r²SCAN+rVV10 was off by 0.38 eV on average (70% of their mean size), and too low in 16. On the same structures the error was 0.30 eV (55%) in rev-vdW-DF2, 0.28 eV (51%) in RPBE. RPBE has no dispersion term, so can put a state that dispersion binds, as it does a large adsorbed molecule, far too high. The methods' agreement is therefore also counted without it."], "members": [{"member": "GaP", "r²SCAN+rVV10": 0.13, "HSE06-D3(BJ)": 0.16, "rev-vdW-DF2": 0.22, "RPBE": 0.2}, {"member": "GaSb", "r²SCAN+rVV10": -0.27, "HSE06-D3(BJ)": -0.25, "rev-vdW-DF2": -0.25, "RPBE": -0.29}, {"member": "InP", "r²SCAN+rVV10": -0.01, "HSE06-D3(BJ)": -0.02, "rev-vdW-DF2": 0.05, "RPBE": 0.01}], "agreement": {"margin": 0.03, "all methods but RPBE": {"on_each_member's_sign": {"agree": 2, "disagree": 0, "too_close_to_tell": 1}, "on_each_pair's_order": {"agree": 3, "disagree": 0}}, "all methods": {"on_each_member's_sign": {"agree": 2, "disagree": 0, "too_close_to_tell": 1}, "on_each_pair's_order": {"agree": 3, "disagree": 0}}, "HSE06-D3(BJ) against r²SCAN+rVV10": {"on_each_member's_sign": {"agree": 2, "disagree": 0, "too_close_to_tell": 1}, "on_each_pair's_order": {"agree": 3, "disagree": 0}, "mean_difference": 0.0133, "mean_absolute_difference_as_percent_of_the_mean_size": 14.6, "mean_absolute_difference_in_changes_between_members_as_percent_of_their_mean_size": 10.0}, "rev-vdW-DF2 against r²SCAN+rVV10": {"on_each_member's_sign": {"agree": 2, "disagree": 0, "too_close_to_tell": 1}, "on_each_pair's_order": {"agree": 3, "disagree": 0}, "mean_difference": 0.0567, "mean_absolute_difference_as_percent_of_the_mean_size": 41.5, "mean_absolute_difference_in_changes_between_members_as_percent_of_their_mean_size": 17.5}, "RPBE against r²SCAN+rVV10": {"on_each_member's_sign": {"agree": 2, "disagree": 0, "too_close_to_tell": 1}, "on_each_pair's_order": {"agree": 3, "disagree": 0}, "mean_difference": 0.0233, "mean_absolute_difference_as_percent_of_the_mean_size": 26.8, "mean_absolute_difference_in_changes_between_members_as_percent_of_their_mean_size": 22.5}}}]}